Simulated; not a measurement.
{"film": "amorphous InGaZnO₄", "defect": "one H in an oxygen vacancy", "method": "Plane-wave PAW DFT in VASP 6.6.1, with the potentials In_d, Ga_d_GW, Zn, O and H, at 450 eV, in a periodic amorphous cell of about 72 metal atoms, made self-consistent at the one k-point (¼, ¼, ¼). Each run begins with a rough one in PBEsol, which in a charged cell gives a BRMIX warning, as it starts from neutral atoms. Every run is a single point at a structure that r²SCAN relaxed in our DFT code, in a cell that a learned potential had quenched. A defect's structure is a minimum from a search about one site. It needn't be the lowest there, nor its charge the stable one. The cell has one defect for about 100 O, and a uniform background cancels any charge. Its O are matched to the perfect film's by the least movement, which also names any vacant site, and a distance from the defect is from the nearest of that site and its H. r²SCAN and LAK are meta-GGAs, and HSE06 is a screened hybrid. A quadrupole coupling, as NMR sees it, is C_Q = eQV_zz/h, where V_zz is the largest principal value in size of the electric field gradient at the nucleus, with the atoms at rest and no spin. η is that tensor's asymmetry, from 0 to 1, and near 1 the sign of C_Q means little. Q is 2.85783 for ²H, −25.58 for ¹⁷O, 772 for ¹¹⁵In, 107 for ⁷¹Ga and 122 for ⁶⁷Zn, in mb (Pyykkö, Mol. Phys. 116, 1328, 2018), the last good to 8%. The cores are frozen, so their polarisation is left out. The atoms described are any H, any hydroxyl's O, the nearest metal to any H on metal and, where electrons are trapped, the nearby metal or pair of metals whose spheres gain most s electrons in r²SCAN. Beside an H, those must also match the metals that hold the electrons in our DFT code. If that leaves no O or no metal, the most changed one is added, which is that within 4 Å whose 1s level the defect moves most, up or down. In, Ga and Zn count as bonded to O within 2.65, 2.35 and 2.5 Å, and to H within 2.45, 2.2 and 2.25, and H to O within 1.3.", "film's_making": "The film is modelled by 8 cubic, periodic and stoichiometric cells of 168 atoms, with no surface and no hydrogen of their own. A learned potential cooled each from a melt, at 10 K/ps from 1,900 to 700 K, at no pressure. r²SCAN relaxed the cells to zero pressure, though a cube keeps a shear stress of about 1 GPa, and aged them: it put a vacancy (neutral, and +2) or a proton at each O, or a hydride beside each metal atom, relaxed, undid that and relaxed again, and kept any form that was over 0.04 eV lower with no O–O or metal–metal bond. A wider search can still find lower ones. A sputtered or ALD film isn't made so, and its structure may differ.", "known_errors": "Against PySCF's r²SCAN with all electrons in 11 small molecules, the gradients at In, Ga and Zn were on average 10 to 12% too small with the usual potentials, and 2 to 4% with semicore ones, which free the next s and p shells. With either they were about 4% too small at O, and 3% too large at H. In four cells of amorphous InGaZnO₄, semicore potentials raised In's by 10%, Ga's by 9% and Zn's by 4%. No value here is corrected for that. In five defects' cells with the usual potentials, a cutoff of 600 eV or four k-points moved an element's in r²SCAN by under 1% on average. No larger cell was tried, and no second code has repeated a film.", "lab_check": "Against seven measured couplings of Zn, Ga and O in crystalline oxides and hydroxides, r²SCAN's median miss was 20%, which misses our bar of 15%, LAK's 20% and HSE06's 18%. r²SCAN's were 20 to 26% too small at three Ga, 43% at the one Zn, and up to 17% too large at three O. With semicore potentials, which we tried afterwards, its median miss was 18%. We found none at In or H, or in a film.", "series": "Quadrupole couplings: single H atoms in oxygen vacancies in amorphous InGaZnO₄", "cell": {"name": "cell 1, site 77", "atoms_with_no_defect": "In24 Ga24 Zn24 O96", "side_Å": 12.93, "film's_density_g/cm³": 5.84}, "charge": "−1", "hydrogen_is": "H on metal", "metals_about_the_vacant_site_in_the_perfect_film": "In2Zn2", "atoms_within_4_Å_of_the_defect_or_described_below,_by_their_numbers_in_this_cell,_xyz_in_Å": "the vacant site: -0.23 0.26 0.18; H 167: 0.00 0.00 0.00; In 7: -0.90 -1.19 -1.01; Zn 68: 0.82 -0.68 1.61; In 8: -2.00 1.36 1.49; O 157: -0.78 -0.07 2.69; O 129: -0.72 -2.42 0.94; O 82: 2.06 0.99 1.50; Zn 69: 1.21 2.54 0.72; O 95: -0.60 2.92 1.47; O 101: -1.91 0.11 -2.33; O 159: 2.24 -1.84 -1.21; O 108: 0.73 3.00 -1.08; O 135: -3.27 -0.27 0.98; O 144: -2.51 2.43 -0.33; O 90: 2.71 1.06 -1.41; O 142: 2.16 -2.11 1.71; Ga 34: 1.50 2.01 -2.46; O 72: -0.05 -2.20 -2.78; O 127: -2.73 -2.26 -1.28; Zn 49: -2.86 1.79 -2.18; In 0: -1.57 -2.10 2.99; In 15: -1.10 3.94 -0.80; Ga 37: 3.31 -2.08 0.28; Ga 24: 0.92 1.69 -4.82", "about_this_form": ["A wider search in r²SCAN has since found a lower form at this site and charge.", "In r²SCAN this form's highest filled level lies over the conduction edge or within 0.3 eV of it, so in a larger cell the band may take its electrons.", "Its H is bonded as at charge +1, and metals nearby trap the two further electrons. Except in Ga-rich films with no In, such forms nearly always lie over their site's form at +1 in HSE06, even with the Fermi level at the conduction edge."], "nuclei": [{"nucleus": "²H of atom 167", "is": "an H on metal", "neighbours_(and_how_many_O_each_metal_has)": "In at 1.80 Å (4 O), Zn at 1.93 Å (4 O); nearest O at 2.69 and 2.73 Å", "C_Q_MHz": {"r²SCAN": 0.047, "LAK": 0.05, "HSE06": 0.048}, "η": {"r²SCAN": 0.38, "LAK": 0.37, "HSE06": 0.39}}, {"nucleus": "¹⁷O of atom 157", "is": "the most changed O within 4 Å", "neighbours_(and_how_many_O_each_metal_has)": "Zn at 2.02 Å (4 O), In at 2.20 Å (6 O), In at 2.23 Å (5 O), In at 2.31 Å (6 O)", "from_the_defect_Å": 2.59, "in_the_perfect_film": "Zn at 2.08 Å (5 O), In at 2.15 Å (6 O), In at 2.17 Å (6 O), In at 2.24 Å (6 O)", "moved_from_there_Å": 0.16, "in_the_perfect_film_in_r²SCAN": {"C_Q_MHz": -1.92, "η": 0.56}, "C_Q_MHz": {"r²SCAN": 1.7, "LAK": 1.62, "HSE06": 1.78}, "η": {"r²SCAN": 0.6, "LAK": 0.65, "HSE06": 0.61}}, {"nucleus": "¹¹⁵In of atom 7", "is": "the nearest metal to an H on metal", "neighbours": "O at 2.12, 2.14, 2.21 and 2.31 Å; H at 1.80 Å; nearest metal In at 3.14 Å", "from_the_defect_Å": 1.8, "in_the_perfect_film": "O at 2.04, 2.11, 2.16, 2.22 and 2.29 Å; nearest metal In at 3.13 Å", "moved_from_there_Å": 0.15, "in_the_perfect_film_in_r²SCAN": {"C_Q_MHz": 272, "η": 0.85}, "C_Q_MHz": {"r²SCAN": -301, "LAK": -298, "HSE06": -315}, "η": {"r²SCAN": 0.82, "LAK": 0.82, "HSE06": 0.81}}, {"nucleus": "⁷¹Ga of atom 34", "is": "a metal with a share of the trapped electrons", "neighbours": "O at 1.86, 1.86 and 1.94 Å; nearest metal Ga at 2.46 Å", "from_the_defect_Å": 3.51, "in_the_perfect_film": "O at 1.79, 1.85, 1.87 and 1.88 Å; nearest metal Ga at 2.83 Å", "moved_from_there_Å": 1.57, "s_electrons_gained_in_r²SCAN": 0.09, "in_the_perfect_film_in_r²SCAN": {"C_Q_MHz": -21.4, "η": 0.92}, "C_Q_MHz": {"r²SCAN": -18.9, "LAK": -20.5, "HSE06": -20.6}, "η": {"r²SCAN": 0.93, "LAK": 0.85, "HSE06": 0.86}}, {"nucleus": "⁷¹Ga of atom 24", "is": "a metal with a share of the trapped electrons", "neighbours": "O at 1.86, 1.90 and 1.94 Å; nearest metal Ga at 2.46 Å", "from_the_defect_Å": 5.19, "in_the_perfect_film": "O at 1.82, 1.82, 1.89 and 1.91 Å; nearest metal Zn at 2.94 Å", "moved_from_there_Å": 0.29, "s_electrons_gained_in_r²SCAN": 0.08, "in_the_perfect_film_in_r²SCAN": {"C_Q_MHz": 18.8, "η": 0.47}, "C_Q_MHz": {"r²SCAN": -18.2, "LAK": -19.6, "HSE06": -19.4}, "η": {"r²SCAN": 0.64, "LAK": 0.57, "HSE06": 0.6}}], "other_atoms_within_4_Å": {"columns": "the atom (and its neighbours), its distance from the defect in Å, C_Q in MHz in the perfect film in r²SCAN, the same here in r²SCAN, LAK and HSE06, and η here in r²SCAN", "rows": ["Zn 68 (4 O and 1 H, was 5 O) 1.93 -22.7 22.5 22.7 22.7 0.91", "In 8 (5 O, was 6 O) 2.46 -133 244 242 257 0.94", "O 129 (In2GaZn) 2.69 4.51 4.67 4.41 4.89 0.47", "O 82 (GaZn3) 2.73 -3.39 3.58 3.42 3.70 0.85", "Zn 69 (4 O) 2.74 -20.4 26.2 26.7 26.9 0.81", "O 95 (In3Zn) 2.98 -2.09 2.55 2.32 2.72 0.93", "O 101 (In2Zn) 3.02 3.34 3.93 3.63 4.15 0.45", "O 159 (InGa2) 3.14 4.86 4.54 4.27 4.68 0.60", "O 108 (InGaZn) 3.16 5.27 4.91 4.48 5.14 0.35", "O 135 (InGaZn) 3.19 4.85 4.98 4.61 5.20 0.79", "O 144 (In2Zn2) 3.19 -2.95 -3.12 -3.02 -3.27 0.39", "O 90 (InGaZn) 3.23 4.29 5.20 4.87 5.35 0.28", "O 142 (InGaZn) 3.47 5.01 5.13 4.75 5.37 0.16", "O 72 (In2Ga) 3.55 4.20 4.08 3.80 4.32 0.49", "O 127 (In3Zn) 3.77 -2.24 -2.39 -2.23 -2.57 0.90", "Zn 49 (4 O) 3.85 29.9 30.1 30.6 30.3 0.32", "In 0 (6 O) 3.91 -135 106 105 113 0.97", "In 15 (6 O) 3.91 266 309 307 326 0.14", "Ga 37 (4 O) 3.92 -10.3 10.3 10.1 10.5 0.77"]}, "run_times": ["r²SCAN ground state, with core levels and field gradients, in VASP, 2 runs (168 atoms): 577 to 830 s each on 16 vCPUs (AMD EPYC).", "LAK ground state, with core levels and field gradients, in VASP (168 atoms): 638 s on 16 vCPUs (AMD EPYC).", "HSE06 ground state, with core levels and field gradients, in VASP (168 atoms): 2,756 s on 16 vCPUs (Intel Xeon)."]}